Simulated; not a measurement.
{"material": "amorphous Zr₀.₈Sr₀.₂O₁.₈ on GaN", "family": "amorphous insulators on GaN and silicon carbide", "design": {"channel": "GaN", "host": "Zr", "guest": "Sr", "share": 0.2, "nitrogen": 0}, "what": "one periodic stack of amorphous Zr₀.₈Sr₀.₂O₁.₈ and GaN(0001), with two interfaces", "formula": "Ga120Sr7Zr28H18N120O72", "method": "Quenched from the melt with the learned potential PET-MAD, and partly relaxed in r²SCAN with the channel's inner planes held. The barriers use this stack's line-up, HSE06 edges for the channel, and dielectric-dependent PBE0 edges for the vibrating glass. The channel is two mirrored halves, whose backs are capped with hydrogen and face each other across a gap.", "check_against_measurements": {"summary": "Barriers for holes were compared with 18 photoemission values from three groups, mostly of simple oxides on GaN. A change of insulator within one group's values was 0.63 eV off, against 1.03 eV for predicting no change, but among the metal oxides alone it was hardly better than predicting no change. Barriers for electrons failed the same check (1.6 eV off, no better than no change), and oxynitrides, the interface's own dipole and the other properties are unchecked.", "properties": {"barrier for holes": {"bar": "missed, with an error in a change of 0.63 eV, where 0.5 was allowed and predicting no change gives 1.03", "least_change_taken_as_resolved": "0.65 eV"}}, "failed": {"barrier for electrons": "an error in a change of 1.63 eV, against a bar of 0.50 and 1.60 for predicting no change"}}, "known_limit": "Against 12 measured cases on GaN and SiC, ten of this method's conduction edges were within about 0.8 eV, as often high as low. MgO's was about 3 eV too low, and that of an oxide of Al and Ti 1.5 eV too high. So a change in the barrier for electrons between insulators was no better than predicting none.", "caveats": ["By our own rule, a cell is partly crystallised if its cations' strongest Bragg peak is over half a perfect crystal's. Glassy ones have 0.15 to 0.4 of it, and some lie between.", "The hybrid's gaps of these glasses can miss those of real films by about 2 eV either way. Silica's is 9.9 eV against a measured 8.9 (Afanas'ev and Stesmans, 2000), and MgO's barriers on GaN are 2.3 eV for holes and 0.1 for electrons, against a measured 1.2 and 2.8 (Supardan and colleagues, 2019)."], "against_photoemission": "This very pair wasn't compared. In the check's ZrO₂ on GaN, the insulator's conduction edge over the channel's valence edge is 0.32 eV below one group's measured value, and the barrier for holes is 0.75 eV above one group's measured value. This design may miss by another amount.", "quench_ps": 13.8, "partly_crystallised": false, "strongest_bragg_peak_of_the_cations": 0.324, "barriers_ev": {"electrons": 1.588, "holes": 1.083}, "r2scan_gap_at_one_k_point_ev": 2.396, "largest_force_left_ev_angstrom": 0.114, "structure_from_learned_potential": {"lattice_angstrom": [[9.567, 5.524, 0.0], [-9.567, 5.524, 0.0], [0.0, 0.0, 44.947]], "sites_fractional": [["Ga", 0.0036, 0.4975, 0.6241], ["Ga", 0.166, 0.8323, 0.6246], ["Ga", 0.9963, 0.9963, 0.6242], ["Ga", 0.1643, 0.3312, 0.6234], ["Ga", 0.3341, 0.6626, 0.6249], ["Ga", 0.3291, 0.1636, 0.6245], ["Ga", 0.4986, 0.4984, 0.6243], ["Ga", 0.666, 0.8314, 0.6235], ["Ga", 0.4985, 0.9989, 0.6246], ["Ga", 0.6662, 0.33, 0.6225], ["Ga", 0.8302, 0.6606, 0.6248], ["Ga", 0.8335, 0.1628, 0.6212], ["N", 0.1689, 0.6669, 0.6109], ["N", 0.3311, 0.9985, 0.6098], ["N", 0.1629, 0.1633, 0.61], ["N", 0.3326, 0.4965, 0.6096], ["N", 0.4981, 0.8315, 0.6105], ["N", 0.4975, 0.3304, 0.6105], ["N", 0.6659, 0.6638, 0.61], ["N", 0.8319, 0.9951, 0.6089], ["N", 0.6646, 0.1628, 0.6093], ["N", 0.8357, 0.4979, 0.61], ["N", 0.9977, 0.8294, 0.6106], ["N", 1.0, 0.3313, 0.6086], ["Ga", 0.1673, 0.667, 0.5669], ["Ga", 0.333, 0.9999, 0.5666], ["Ga", 0.1661, 0.1661, 0.5666], ["Ga", 0.3335, 0.4997, 0.5664], ["Ga", 0.4995, 0.8332, 0.5668], ["Ga", 0.4992, 0.3329, 0.5667], ["Ga", 0.6669, 0.6663, 0.5666], ["Ga", 0.8334, 0.9989, 0.5659], ["Ga", 0.6658, 0.1657, 0.5661], ["Ga", 0.8341, 0.5001, 0.5665], ["Ga", 0.9998, 0.8328, 0.5669], ["Ga", 0.0004, 0.3335, 0.5658], ["N", 0.0, 0.5, 0.5522], ["N", 0.1667, 0.8333, 0.5522], ["N", 0.0, 0.0, 0.5522], ["N", 0.1667, 0.3333, 0.5522], ["N", 0.3333, 0.6667, 0.5522], ["N", 0.3333, 0.1667, 0.5522], ["N", 0.5, 0.5, 0.5522], ["N", 0.6667, 0.8333, 0.5522], ["N", 0.5, 0.0, 0.5522], ["N", 0.6667, 0.3333, 0.5522], ["N", 0.8333, 0.6667, 0.5522], ["N", 0.8333, 0.1667, 0.5522], ["Ga", 0.0, 0.5, 0.5087], ["Ga", 0.1667, 0.8333, 0.5087], ["Ga", 0.0, 0.0, 0.5087], ["Ga", 0.1667, 0.3333, 0.5087], ["Ga", 0.3333, 0.6667, 0.5087], ["Ga", 0.3333, 0.1667, 0.5087], ["Ga", 0.5, 0.5, 0.5087], ["Ga", 0.6667, 0.8333, 0.5087], ["Ga", 0.5, 0.0, 0.5087], ["Ga", 0.6667, 0.3333, 0.5087], ["Ga", 0.8333, 0.6667, 0.5087], ["Ga", 0.8333, 0.1667, 0.5087], ["N", 0.1667, 0.6667, 0.4944], ["N", 0.3333, 1.0, 0.4944], ["N", 0.1667, 0.1667, 0.4944], ["N", 0.3333, 0.5, 0.4944], ["N", 0.5, 0.8333, 0.4944], ["N", 0.5, 0.3333, 0.4944], ["N", 0.6667, 0.6667, 0.4944], ["N", 0.8333, 1.0, 0.4944], ["N", 0.6667, 0.1667, 0.4944], ["N", 0.8333, 0.5, 0.4944], ["N", 0.0, 0.8333, 0.4944], ["N", 1.0, 0.3333, 0.4944], ["Ga", 0.1667, 0.6667, 0.4509], ["Ga", 0.3333, 1.0, 0.4509], ["Ga", 0.1667, 0.1667, 0.4509], ["Ga", 0.3333, 0.5, 0.4509], ["Ga", 0.5, 0.8333, 0.4509], ["Ga", 0.5, 0.3333, 0.4509], ["Ga", 0.6667, 0.6667, 0.4509], ["Ga", 0.8333, 1.0, 0.4509], ["Ga", 0.6667, 0.1667, 0.4509], ["Ga", 0.8333, 0.5, 0.4509], ["Ga", 0.0, 0.8333, 0.4509], ["Ga", 1.0, 0.3333, 0.4509], ["N", 0.0, 0.5, 0.4366], ["N", 0.1667, 0.8333, 0.4366], ["N", 0.0, 0.0, 0.4366], ["N", 0.1667, 0.3333, 0.4366], ["N", 0.3333, 0.6667, 0.4366], ["N", 0.3333, 0.1667, 0.4366], ["N", 0.5, 0.5, 0.4366], ["N", 0.6667, 0.8333, 0.4366], ["N", 0.5, 0.0, 0.4366], ["N", 0.6667, 0.3333, 0.4366], ["N", 0.8333, 0.6667, 0.4366], ["N", 0.8333, 0.1667, 0.4366], ["Ga", 0.0, 0.5, 0.3931], ["Ga", 0.1667, 0.8333, 0.3931], ["Ga", 0.0, 0.0, 0.3931], ["Ga", 0.1667, 0.3333, 0.3931], ["Ga", 0.3333, 0.6667, 0.3931], ["Ga", 0.3333, 0.1667, 0.3931], ["Ga", 0.5, 0.5, 0.3931], ["Ga", 0.6667, 0.8333, 0.3931], ["Ga", 0.5, 0.0, 0.3931], ["Ga", 0.6667, 0.3333, 0.3931], ["Ga", 0.8333, 0.6667, 0.3931], ["Ga", 0.8333, 0.1667, 0.3931], ["N", 0.1667, 0.6667, 0.3789], ["N", 0.3333, 1.0, 0.3789], ["N", 0.1667, 0.1667, 0.3789], ["N", 0.3333, 0.5, 0.3789], ["N", 0.5, 0.8333, 0.3789], ["N", 0.5, 0.3333, 0.3789], ["N", 0.6667, 0.6667, 0.3789], ["N", 0.8333, 1.0, 0.3789], ["N", 0.6667, 0.1667, 0.3789], ["N", 0.8333, 0.5, 0.3789], ["N", 0.0, 0.8333, 0.3789], ["N", 1.0, 0.3333, 0.3789], ["H", 0.3333, 1.0, 0.3562], ["H", 0.1667, 0.1667, 0.3562], ["H", 0.3333, 0.5, 0.3562], ["H", 0.5, 0.8333, 0.3562], ["H", 0.6667, 0.6667, 0.3562], ["H", 0.6667, 0.1667, 0.3562], ["H", 0.8333, 0.5, 0.3562], ["H", 0.0, 0.8333, 0.3562], ["H", 1.0, 0.3333, 0.3562], ["Ga", 0.9995, 0.4998, 0.0042], ["Ga", 0.1677, 0.8361, 0.9987], ["Ga", 0.0002, 0.0044, 0.9986], ["Ga", 0.164, 0.3366, 0.998], ["Ga", 0.3267, 0.6656, 0.9999], ["Ga", 0.3352, 0.1708, 0.0014], ["Ga", 0.4993, 0.503, 0.9961], ["Ga", 0.6617, 0.8348, 0.0005], ["Ga", 0.4961, 0.0019, 0.0013], ["Ga", 0.6678, 0.3393, 0.0029], ["Ga", 0.8325, 0.674, 0.9999], ["Ga", 0.8314, 0.1663, 0.9998], ["N", 0.165, 0.6695, 0.015], ["N", 0.3309, 0.0028, 0.0149], ["N", 0.1659, 0.1714, 0.0135], ["N", 0.3318, 0.4997, 0.0129], ["N", 0.4935, 0.8334, 0.0142], ["N", 0.5005, 0.3401, 0.014], ["N", 0.6631, 0.6676, 0.0135], ["N", 0.8317, 0.9998, 0.0137], ["N", 0.6655, 0.1687, 0.0147], ["N", 0.8346, 0.507, 0.0153], ["N", 0.0018, 0.8389, 0.0131], ["N", 0.9983, 0.3307, 0.0146], ["Ga", 0.1675, 0.6681, 0.0581], ["Ga", 0.3327, 0.0001, 0.058], ["Ga", 0.1661, 0.1674, 0.0572], ["Ga", 0.3334, 0.4995, 0.0568], ["Ga", 0.4991, 0.8332, 0.0577], ["Ga", 0.4997, 0.3351, 0.0577], ["Ga", 0.6656, 0.666, 0.0572], ["Ga", 0.8335, 0.9998, 0.0574], ["Ga", 0.6668, 0.1666, 0.058], ["Ga", 0.8336, 0.5016, 0.0585], ["Ga", 0.0007, 0.8344, 0.057], ["Ga", 0.0002, 0.3319, 0.058], ["N", 0.0, 0.5, 0.072], ["N", 0.1667, 0.8333, 0.072], ["N", 0.0, 0.0, 0.072], ["N", 0.1667, 0.3333, 0.072], ["N", 0.3333, 0.6667, 0.072], ["N", 0.3333, 0.1667, 0.072], ["N", 0.5, 0.5, 0.072], ["N", 0.6667, 0.8333, 0.072], ["N", 0.5, 0.0, 0.072], ["N", 0.6667, 0.3333, 0.072], ["N", 0.8333, 0.6667, 0.072], ["N", 0.8333, 0.1667, 0.072], ["Ga", 0.0, 0.5, 0.1156], ["Ga", 0.1667, 0.8333, 0.1156], ["Ga", 0.0, 0.0, 0.1156], ["Ga", 0.1667, 0.3333, 0.1156], ["Ga", 0.3333, 0.6667, 0.1156], ["Ga", 0.3333, 0.1667, 0.1156], ["Ga", 0.5, 0.5, 0.1156], ["Ga", 0.6667, 0.8333, 0.1156], ["Ga", 0.5, 0.0, 0.1156], ["Ga", 0.6667, 0.3333, 0.1156], ["Ga", 0.8333, 0.6667, 0.1156], ["Ga", 0.8333, 0.1667, 0.1156], ["N", 0.1667, 0.6667, 0.1298], ["N", 0.3333, 1.0, 0.1298], ["N", 0.1667, 0.1667, 0.1298], ["N", 0.3333, 0.5, 0.1298], ["N", 0.5, 0.8333, 0.1298], ["N", 0.5, 0.3333, 0.1298], ["N", 0.6667, 0.6667, 0.1298], ["N", 0.8333, 1.0, 0.1298], ["N", 0.6667, 0.1667, 0.1298], ["N", 0.8333, 0.5, 0.1298], ["N", 0.0, 0.8333, 0.1298], ["N", 1.0, 0.3333, 0.1298], ["Ga", 0.1667, 0.6667, 0.1733], ["Ga", 0.3333, 1.0, 0.1733], ["Ga", 0.1667, 0.1667, 0.1733], ["Ga", 0.3333, 0.5, 0.1733], ["Ga", 0.5, 0.8333, 0.1733], ["Ga", 0.5, 0.3333, 0.1733], ["Ga", 0.6667, 0.6667, 0.1733], ["Ga", 0.8333, 1.0, 0.1733], ["Ga", 0.6667, 0.1667, 0.1733], ["Ga", 0.8333, 0.5, 0.1733], ["Ga", 0.0, 0.8333, 0.1733], ["Ga", 1.0, 0.3333, 0.1733], ["N", 0.0, 0.5, 0.1876], ["N", 0.1667, 0.8333, 0.1876], ["N", 0.0, 0.0, 0.1876], ["N", 0.1667, 0.3333, 0.1876], ["N", 0.3333, 0.6667, 0.1876], ["N", 0.3333, 0.1667, 0.1876], ["N", 0.5, 0.5, 0.1876], ["N", 0.6667, 0.8333, 0.1876], ["N", 0.5, 0.0, 0.1876], ["N", 0.6667, 0.3333, 0.1876], ["N", 0.8333, 0.6667, 0.1876], ["N", 0.8333, 0.1667, 0.1876], ["Ga", 0.0, 0.5, 0.2311], ["Ga", 0.1667, 0.8333, 0.2311], ["Ga", 0.0, 0.0, 0.2311], ["Ga", 0.1667, 0.3333, 0.2311], ["Ga", 0.3333, 0.6667, 0.2311], ["Ga", 0.3333, 0.1667, 0.2311], ["Ga", 0.5, 0.5, 0.2311], ["Ga", 0.6667, 0.8333, 0.2311], ["Ga", 0.5, 0.0, 0.2311], ["Ga", 0.6667, 0.3333, 0.2311], ["Ga", 0.8333, 0.6667, 0.2311], ["Ga", 0.8333, 0.1667, 0.2311], ["N", 0.1667, 0.6667, 0.2454], ["N", 0.3333, 1.0, 0.2454], ["N", 0.1667, 0.1667, 0.2454], ["N", 0.3333, 0.5, 0.2454], ["N", 0.5, 0.8333, 0.2454], ["N", 0.5, 0.3333, 0.2454], ["N", 0.6667, 0.6667, 0.2454], ["N", 0.8333, 1.0, 0.2454], ["N", 0.6667, 0.1667, 0.2454], ["N", 0.8333, 0.5, 0.2454], ["N", 0.0, 0.8333, 0.2454], ["N", 1.0, 0.3333, 0.2454], ["H", 0.3333, 1.0, 0.2681], ["H", 0.1667, 0.1667, 0.2681], ["H", 0.3333, 0.5, 0.2681], ["H", 0.5, 0.8333, 0.2681], ["H", 0.6667, 0.6667, 0.2681], ["H", 0.6667, 0.1667, 0.2681], ["H", 0.8333, 0.5, 0.2681], ["H", 0.0, 0.8333, 0.2681], ["H", 1.0, 0.3333, 0.2681], ["O", 0.4316, 0.8321, 0.914], ["Zr", 0.1883, 0.4815, 0.6957], ["O", 0.5661, 0.7814, 0.8419], ["Zr", 0.3337, 0.9477, 0.9277], ["O", 0.2375, 0.3389, 0.7215], ["O", 0.7674, 0.5704, 0.8699], ["O", 0.9646, 0.1173, 0.8007], ["Zr", 0.9697, 0.8115, 0.6909], ["O", 0.8359, 0.158, 0.6618], ["O", 0.267, 0.2723, 0.8938], ["O", 0.3408, 0.6328, 0.6656], ["O", 0.6555, 0.6227, 0.814], ["O", 0.3367, 0.9193, 0.732], ["O", 0.9841, 0.9888, 0.6661], ["Zr", 0.7889, 0.0047, 0.6964], ["O", 0.6048, 0.7603, 0.7732], ["O", 0.2773, 0.666, 0.8549], ["O", 0.9924, 0.5912, 0.8345], ["Zr", 0.1682, 0.6411, 0.8117], ["O", 0.3051, 0.1491, 0.6657], ["O", 0.1518, 0.337, 0.9543], ["O", 0.9974, 0.4853, 0.9628], ["O", 0.3212, 0.5481, 0.9057], ["Sr", 0.5423, 0.4258, 0.9044], ["O", 0.4609, 0.2638, 0.7176], ["O", 0.5443, 0.9892, 0.7763], ["Sr", 0.8109, 0.9707, 0.926], ["O", 0.6927, 0.3593, 0.9618], ["O", 0.5148, 0.5104, 0.6658], ["Zr", 0.9197, 0.4938, 0.8727], ["O", 0.0217, 0.4749, 0.6645], ["O", 0.7586, 0.3749, 0.9075], ["O", 0.7819, 0.57, 0.766], ["O", 0.3055, 0.6377, 0.9587], ["O", 0.7459, 0.1502, 0.7122], ["O", 0.4877, 0.1608, 0.9104], ["O", 0.7652, 0.4206, 0.7154], ["Zr", 0.4448, 0.8355, 0.8694], ["Sr", 0.7104, 0.4348, 0.8127], ["O", 0.1656, 0.327, 0.6649], ["O", 0.7926, 0.3173, 0.8494], ["Zr", 0.4601, 0.5982, 0.8088], ["O", 0.9516, 0.8583, 0.7747], ["Sr", 0.0675, 0.3256, 0.7705], ["O", 0.095, 0.5641, 0.772], ["O", 0.1545, 0.0005, 0.7134], ["O", 0.185, 0.4565, 0.8214], ["Zr", 0.0216, 0.9885, 0.8111], ["Zr", 0.3651, 0.2845, 0.7575], ["O", 0.5039, 0.2715, 0.7815], ["Zr", 0.2419, 0.454, 0.8644], ["Zr", 0.5189, 0.6824, 0.6931], ["O", 0.9745, 0.1256, 0.7153], ["Zr", 0.1897, 0.1754, 0.937], ["O", 0.0132, 0.7256, 0.7274], ["O", 0.5585, 0.02, 0.8443], ["O", 0.3677, 0.7091, 0.7927], ["O", 0.6629, 0.8348, 0.6647], ["Zr", 0.1458, 0.1692, 0.6937], ["O", 0.6942, 0.0907, 0.9021], ["O", 0.0101, 0.4204, 0.7192], ["Sr", 0.6161, 0.1909, 0.7471], ["O", 0.8674, 0.885, 0.8416], ["Zr", 0.9164, 0.51, 0.7498], ["O", 0.3664, 0.4378, 0.7796], ["Zr", 0.605, 0.4312, 0.6945], ["O", 0.4985, 0.5209, 0.9545], ["O", 0.1979, 0.8354, 0.7932], ["O", 0.6307, 0.7232, 0.8993], ["O", 0.6036, 0.585, 0.7206], ["O", 0.2, 0.8416, 0.9587], ["Zr", 0.4894, 0.6818, 0.9344], ["O", 0.4899, 0.2397, 0.8543], ["O", 0.838, 0.6737, 0.9586], ["O", 0.0569, 0.4036, 0.8882], ["O", 0.8319, 0.654, 0.6661], ["O", 0.8269, 0.3416, 0.774], ["Zr", 0.6648, 0.1835, 0.9389], ["O", 0.0133, 0.0348, 0.9574], ["Zr", 0.2987, 0.1146, 0.8746], ["Zr", 0.7028, 0.7062, 0.856], ["O", 0.474, 0.0019, 0.665], ["O", 0.1937, 0.066, 0.8372], ["O", 0.8324, 0.8397, 0.7164], ["O", 0.3487, 0.6317, 0.7217], ["O", 0.1908, 0.0156, 0.9125], ["Zr", 0.1441, 0.4975, 0.9303], ["O", 0.0286, 0.6011, 0.9112], ["O", 0.6798, 0.3373, 0.6636], ["O", 0.3387, 0.1873, 0.9604], ["O", 0.2138, 0.0929, 0.7725], ["O", 0.3315, 0.9414, 0.8763], ["Zr", 0.8414, 0.3224, 0.6869], ["O", 0.6366, 0.8306, 0.96], ["O", 0.5973, 0.8629, 0.7187], ["O", 0.4955, 0.0284, 0.9601], ["Sr", 0.3957, 0.0551, 0.8102], ["Zr", 0.8677, 0.531, 0.9412], ["Zr", 0.6269, 0.1837, 0.8721], ["O", 0.4368, 0.5062, 0.8512], ["Zr", 0.3277, 0.9975, 0.6895], ["O", 0.1608, 0.844, 0.6667], ["Zr", 0.7528, 0.7255, 0.7554], ["Zr", 0.1465, 0.8906, 0.7547], ["O", 0.8098, 0.1561, 0.959], ["Zr", 0.4543, 0.8154, 0.7539], ["Sr", 0.7121, 0.9882, 0.8112]]}, "structure_after_r2scan": {"lattice_angstrom": [[9.567, 5.524, 0.0], [-9.567, 5.524, 0.0], [0.0, 0.0, 44.947]], "sites_fractional": [["Ga", 0.0055, 0.4963, 0.6243], ["Ga", 0.1674, 0.8308, 0.6246], ["Ga", 0.9978, 0.9951, 0.6245], ["Ga", 0.1658, 0.3298, 0.6235], ["Ga", 0.336, 0.6614, 0.6251], ["Ga", 0.3309, 0.1621, 0.6247], ["Ga", 0.5002, 0.4971, 0.6245], ["Ga", 0.6678, 0.8304, 0.6236], ["Ga", 0.4999, 0.9969, 0.6247], ["Ga", 0.6682, 0.3285, 0.6227], ["Ga", 0.8315, 0.659, 0.625], ["Ga", 0.835, 0.1613, 0.6214], ["N", 0.1706, 0.6656, 0.611], ["N", 0.3326, 0.9971, 0.6099], ["N", 0.1646, 0.162, 0.6102], ["N", 0.3339, 0.4951, 0.6097], ["N", 0.4998, 0.8299, 0.6105], ["N", 0.4995, 0.3294, 0.6107], ["N", 0.6674, 0.6627, 0.6101], ["N", 0.8336, 0.994, 0.609], ["N", 0.666, 0.1613, 0.6093], ["N", 0.8374, 0.4967, 0.6101], ["N", 0.999, 0.8282, 0.6108], ["N", 0.0015, 0.33, 0.6087], ["Ga", 0.1675, 0.6668, 0.567], ["Ga", 0.3332, 0.9997, 0.5667], ["Ga", 0.1663, 0.166, 0.5667], ["Ga", 0.3335, 0.4995, 0.5665], ["Ga", 0.4997, 0.833, 0.5669], ["Ga", 0.4995, 0.3328, 0.5668], ["Ga", 0.667, 0.6662, 0.5667], ["Ga", 0.8335, 0.9989, 0.566], ["Ga", 0.666, 0.1656, 0.5662], ["Ga", 0.8344, 0.5002, 0.5667], ["Ga", 0.9998, 0.8326, 0.567], ["Ga", 0.0006, 0.3334, 0.5659], ["N", 0.0, 0.5, 0.5522], ["N", 0.1667, 0.8333, 0.5522], ["N", 0.0, 0.0, 0.5522], ["N", 0.1667, 0.3333, 0.5522], ["N", 0.3333, 0.6667, 0.5522], ["N", 0.3333, 0.1667, 0.5522], ["N", 0.5, 0.5, 0.5522], ["N", 0.6667, 0.8333, 0.5522], ["N", 0.5, 0.0, 0.5522], ["N", 0.6667, 0.3333, 0.5522], ["N", 0.8333, 0.6667, 0.5522], ["N", 0.8333, 0.1667, 0.5522], ["Ga", 0.0, 0.5, 0.5087], ["Ga", 0.1667, 0.8333, 0.5087], ["Ga", 0.0, 0.0, 0.5087], ["Ga", 0.1667, 0.3333, 0.5087], ["Ga", 0.3333, 0.6667, 0.5087], ["Ga", 0.3333, 0.1667, 0.5087], ["Ga", 0.5, 0.5, 0.5087], ["Ga", 0.6667, 0.8333, 0.5087], ["Ga", 0.5, 0.0, 0.5087], ["Ga", 0.6667, 0.3333, 0.5087], ["Ga", 0.8333, 0.6667, 0.5087], ["Ga", 0.8333, 0.1667, 0.5087], ["N", 0.1667, 0.6667, 0.4944], ["N", 0.3333, 1.0, 0.4944], ["N", 0.1667, 0.1667, 0.4944], ["N", 0.3333, 0.5, 0.4944], ["N", 0.5, 0.8333, 0.4944], ["N", 0.5, 0.3333, 0.4944], ["N", 0.6667, 0.6667, 0.4944], ["N", 0.8333, 1.0, 0.4944], ["N", 0.6667, 0.1667, 0.4944], ["N", 0.8333, 0.5, 0.4944], ["N", 0.0, 0.8333, 0.4944], ["N", 1.0, 0.3333, 0.4944], ["Ga", 0.1667, 0.6667, 0.4509], ["Ga", 0.3333, 1.0, 0.4509], ["Ga", 0.1667, 0.1667, 0.4509], ["Ga", 0.3333, 0.5, 0.4509], ["Ga", 0.5, 0.8333, 0.4509], ["Ga", 0.5, 0.3333, 0.4509], ["Ga", 0.6667, 0.6667, 0.4509], ["Ga", 0.8333, 1.0, 0.4509], ["Ga", 0.6667, 0.1667, 0.4509], ["Ga", 0.8333, 0.5, 0.4509], ["Ga", 0.0, 0.8333, 0.4509], ["Ga", 1.0, 0.3333, 0.4509], ["N", 0.0, 0.5, 0.4366], ["N", 0.1667, 0.8333, 0.4366], ["N", 0.0, 0.0, 0.4366], ["N", 0.1667, 0.3333, 0.4366], ["N", 0.3333, 0.6667, 0.4366], ["N", 0.3333, 0.1667, 0.4366], ["N", 0.5, 0.5, 0.4366], ["N", 0.6667, 0.8333, 0.4366], ["N", 0.5, 0.0, 0.4366], ["N", 0.6667, 0.3333, 0.4366], ["N", 0.8333, 0.6667, 0.4366], ["N", 0.8333, 0.1667, 0.4366], ["Ga", 0.0, 0.5, 0.3931], ["Ga", 0.1667, 0.8333, 0.3931], ["Ga", 0.0, 0.0, 0.3931], ["Ga", 0.1667, 0.3333, 0.3931], ["Ga", 0.3333, 0.6667, 0.3931], ["Ga", 0.3333, 0.1667, 0.3931], ["Ga", 0.5, 0.5, 0.3931], ["Ga", 0.6667, 0.8333, 0.3931], ["Ga", 0.5, 0.0, 0.3931], ["Ga", 0.6667, 0.3333, 0.3931], ["Ga", 0.8333, 0.6667, 0.3931], ["Ga", 0.8333, 0.1667, 0.3931], ["N", 0.1667, 0.6667, 0.3789], ["N", 0.3333, 1.0, 0.3789], ["N", 0.1667, 0.1667, 0.3789], ["N", 0.3333, 0.5, 0.3789], ["N", 0.5, 0.8333, 0.3789], ["N", 0.5, 0.3333, 0.3789], ["N", 0.6667, 0.6667, 0.3789], ["N", 0.8333, 1.0, 0.3789], ["N", 0.6667, 0.1667, 0.3789], ["N", 0.8333, 0.5, 0.3789], ["N", 0.0, 0.8333, 0.3789], ["N", 1.0, 0.3333, 0.3789], ["H", 0.3333, 1.0, 0.3562], ["H", 0.1667, 0.1667, 0.3562], ["H", 0.3333, 0.5, 0.3562], ["H", 0.5, 0.8333, 0.3562], ["H", 0.6667, 0.6667, 0.3562], ["H", 0.6667, 0.1667, 0.3562], ["H", 0.8333, 0.5, 0.3562], ["H", 0.0, 0.8333, 0.3562], ["H", 1.0, 0.3333, 0.3562], ["Ga", 0.001, 0.5015, 0.004], ["Ga", 0.1694, 0.838, 0.9987], ["Ga", 0.0015, 0.0061, 0.9985], ["Ga", 0.1655, 0.3384, 0.998], ["Ga", 0.3284, 0.6672, 0.0], ["Ga", 0.3363, 0.1731, 0.0015], ["Ga", 0.5007, 0.5047, 0.9965], ["Ga", 0.6637, 0.8365, 0.0005], ["Ga", 0.4973, 0.0039, 0.001], ["Ga", 0.6694, 0.3411, 0.0029], ["Ga", 0.834, 0.6751, 0.0002], ["Ga", 0.8324, 0.168, 0.9998], ["N", 0.1666, 0.6713, 0.015], ["N", 0.3325, 0.005, 0.0149], ["N", 0.1668, 0.173, 0.0137], ["N", 0.3331, 0.5013, 0.0132], ["N", 0.4953, 0.8355, 0.0141], ["N", 0.5022, 0.3418, 0.0142], ["N", 0.6647, 0.6693, 0.0138], ["N", 0.8333, 0.0016, 0.0138], ["N", 0.6666, 0.1703, 0.0148], ["N", 0.8365, 0.5085, 0.0156], ["N", 0.0035, 0.8407, 0.0132], ["N", 0.9997, 0.3324, 0.0146], ["Ga", 0.1677, 0.6684, 0.0581], ["Ga", 0.3329, 0.0003, 0.0579], ["Ga", 0.1661, 0.1677, 0.0572], ["Ga", 0.3335, 0.4995, 0.0568], ["Ga", 0.4991, 0.8334, 0.0576], ["Ga", 0.5, 0.3352, 0.0576], ["Ga", 0.6658, 0.6662, 0.0572], ["Ga", 0.8337, 0.0, 0.0573], ["Ga", 0.6668, 0.1667, 0.058], ["Ga", 0.8338, 0.5017, 0.0585], ["Ga", 0.001, 0.8347, 0.057], ["Ga", 0.0004, 0.3322, 0.0579], ["N", 0.0, 0.5, 0.072], ["N", 0.1667, 0.8333, 0.072], ["N", 0.0, 0.0, 0.072], ["N", 0.1667, 0.3333, 0.072], ["N", 0.3333, 0.6667, 0.072], ["N", 0.3333, 0.1667, 0.072], ["N", 0.5, 0.5, 0.072], ["N", 0.6667, 0.8333, 0.072], ["N", 0.5, 0.0, 0.072], ["N", 0.6667, 0.3333, 0.072], ["N", 0.8333, 0.6667, 0.072], ["N", 0.8333, 0.1667, 0.072], ["Ga", 0.0, 0.5, 0.1156], ["Ga", 0.1667, 0.8333, 0.1156], ["Ga", 0.0, 0.0, 0.1156], ["Ga", 0.1667, 0.3333, 0.1156], ["Ga", 0.3333, 0.6667, 0.1156], ["Ga", 0.3333, 0.1667, 0.1156], ["Ga", 0.5, 0.5, 0.1156], ["Ga", 0.6667, 0.8333, 0.1156], ["Ga", 0.5, 0.0, 0.1156], ["Ga", 0.6667, 0.3333, 0.1156], ["Ga", 0.8333, 0.6667, 0.1156], ["Ga", 0.8333, 0.1667, 0.1156], ["N", 0.1667, 0.6667, 0.1298], ["N", 0.3333, 1.0, 0.1298], ["N", 0.1667, 0.1667, 0.1298], ["N", 0.3333, 0.5, 0.1298], ["N", 0.5, 0.8333, 0.1298], ["N", 0.5, 0.3333, 0.1298], ["N", 0.6667, 0.6667, 0.1298], ["N", 0.8333, 1.0, 0.1298], ["N", 0.6667, 0.1667, 0.1298], ["N", 0.8333, 0.5, 0.1298], ["N", 0.0, 0.8333, 0.1298], ["N", 1.0, 0.3333, 0.1298], ["Ga", 0.1667, 0.6667, 0.1733], ["Ga", 0.3333, 1.0, 0.1733], ["Ga", 0.1667, 0.1667, 0.1733], ["Ga", 0.3333, 0.5, 0.1733], ["Ga", 0.5, 0.8333, 0.1733], ["Ga", 0.5, 0.3333, 0.1733], ["Ga", 0.6667, 0.6667, 0.1733], ["Ga", 0.8333, 1.0, 0.1733], ["Ga", 0.6667, 0.1667, 0.1733], ["Ga", 0.8333, 0.5, 0.1733], ["Ga", 0.0, 0.8333, 0.1733], ["Ga", 1.0, 0.3333, 0.1733], ["N", 0.0, 0.5, 0.1876], ["N", 0.1667, 0.8333, 0.1876], ["N", 0.0, 0.0, 0.1876], ["N", 0.1667, 0.3333, 0.1876], ["N", 0.3333, 0.6667, 0.1876], ["N", 0.3333, 0.1667, 0.1876], ["N", 0.5, 0.5, 0.1876], ["N", 0.6667, 0.8333, 0.1876], ["N", 0.5, 0.0, 0.1876], ["N", 0.6667, 0.3333, 0.1876], ["N", 0.8333, 0.6667, 0.1876], ["N", 0.8333, 0.1667, 0.1876], ["Ga", 0.0, 0.5, 0.2311], ["Ga", 0.1667, 0.8333, 0.2311], ["Ga", 0.0, 0.0, 0.2311], ["Ga", 0.1667, 0.3333, 0.2311], ["Ga", 0.3333, 0.6667, 0.2311], ["Ga", 0.3333, 0.1667, 0.2311], ["Ga", 0.5, 0.5, 0.2311], ["Ga", 0.6667, 0.8333, 0.2311], ["Ga", 0.5, 0.0, 0.2311], ["Ga", 0.6667, 0.3333, 0.2311], ["Ga", 0.8333, 0.6667, 0.2311], ["Ga", 0.8333, 0.1667, 0.2311], ["N", 0.1667, 0.6667, 0.2454], ["N", 0.3333, 1.0, 0.2454], ["N", 0.1667, 0.1667, 0.2454], ["N", 0.3333, 0.5, 0.2454], ["N", 0.5, 0.8333, 0.2454], ["N", 0.5, 0.3333, 0.2454], ["N", 0.6667, 0.6667, 0.2454], ["N", 0.8333, 1.0, 0.2454], ["N", 0.6667, 0.1667, 0.2454], ["N", 0.8333, 0.5, 0.2454], ["N", 0.0, 0.8333, 0.2454], ["N", 1.0, 0.3333, 0.2454], ["H", 0.3333, 1.0, 0.2681], ["H", 0.1667, 0.1667, 0.2681], ["H", 0.3333, 0.5, 0.2681], ["H", 0.5, 0.8333, 0.2681], ["H", 0.6667, 0.6667, 0.2681], ["H", 0.6667, 0.1667, 0.2681], ["H", 0.8333, 0.5, 0.2681], ["H", 0.0, 0.8333, 0.2681], ["H", 1.0, 0.3333, 0.2681], ["O", 0.4327, 0.8324, 0.9142], ["Zr", 0.1938, 0.4802, 0.6956], ["O", 0.5686, 0.7826, 0.8422], ["Zr", 0.3365, 0.9493, 0.9276], ["O", 0.2435, 0.3373, 0.7212], ["O", 0.7732, 0.5727, 0.8709], ["O", 0.97, 0.1198, 0.8018], ["Zr", 0.9736, 0.8088, 0.6908], ["O", 0.8401, 0.1566, 0.6619], ["O", 0.2627, 0.2727, 0.8928], ["O", 0.346, 0.6327, 0.6656], ["O", 0.6523, 0.6155, 0.8151], ["O", 0.3394, 0.9165, 0.7319], ["O", 0.9873, 0.9877, 0.6663], ["Zr", 0.7955, 0.0032, 0.6964], ["O", 0.6088, 0.7573, 0.7734], ["O", 0.2784, 0.6688, 0.8554], ["O", 0.9963, 0.5885, 0.834], ["Zr", 0.1743, 0.6429, 0.8117], ["O", 0.3093, 0.1469, 0.6659], ["O", 0.1543, 0.3404, 0.9548], ["O", 0.0005, 0.4898, 0.9628], ["O", 0.3254, 0.5489, 0.9064], ["Sr", 0.5412, 0.4281, 0.9041], ["O", 0.4672, 0.2622, 0.7174], ["O", 0.5486, 0.9873, 0.776], ["Sr", 0.8121, 0.9739, 0.9252], ["O", 0.6968, 0.3632, 0.9622], ["O", 0.518, 0.5081, 0.6659], ["Zr", 0.9223, 0.4967, 0.8726], ["O", 0.0256, 0.4737, 0.6646], ["O", 0.7629, 0.3756, 0.9079], ["O", 0.7891, 0.5704, 0.7665], ["O", 0.3088, 0.6415, 0.9591], ["O", 0.7551, 0.1498, 0.7128], ["O", 0.4905, 0.1648, 0.911], ["O", 0.7708, 0.4191, 0.7154], ["Zr", 0.447, 0.8362, 0.8694], ["Sr", 0.7129, 0.4332, 0.8124], ["O", 0.1683, 0.3243, 0.6649], ["O", 0.7943, 0.3183, 0.8499], ["Zr", 0.4566, 0.5925, 0.8095], ["O", 0.955, 0.8591, 0.7742], ["Sr", 0.0735, 0.3226, 0.77], ["O", 0.0989, 0.5601, 0.7725], ["O", 0.1576, 0.9969, 0.713], ["O", 0.2062, 0.4628, 0.8218], ["Zr", 0.0228, 0.9863, 0.8111], ["Zr", 0.3725, 0.2843, 0.7572], ["O", 0.5095, 0.2693, 0.7813], ["Zr", 0.2467, 0.4511, 0.8655], ["Zr", 0.5244, 0.6811, 0.693], ["O", 0.9809, 0.1224, 0.7159], ["Zr", 0.1896, 0.178, 0.9368], ["O", 0.0158, 0.7236, 0.7275], ["O", 0.5616, 0.0217, 0.844], ["O", 0.3724, 0.7098, 0.7927], ["O", 0.6674, 0.8334, 0.6647], ["Zr", 0.1513, 0.1675, 0.6936], ["O", 0.6931, 0.0906, 0.9024], ["O", 0.0161, 0.4183, 0.7193], ["Sr", 0.6207, 0.1881, 0.7468], ["O", 0.8677, 0.882, 0.8411], ["Zr", 0.9213, 0.5079, 0.75], ["O", 0.3731, 0.4361, 0.7794], ["Zr", 0.611, 0.4297, 0.6943], ["O", 0.5009, 0.525, 0.9552], ["O", 0.1998, 0.8339, 0.7932], ["O", 0.634, 0.725, 0.9], ["O", 0.6088, 0.5823, 0.7205], ["O", 0.2029, 0.8449, 0.9589], ["Zr", 0.4932, 0.6851, 0.9346], ["O", 0.4907, 0.2412, 0.8546], ["O", 0.8411, 0.6751, 0.9592], ["O", 0.0623, 0.406, 0.8888], ["O", 0.8337, 0.6507, 0.6664], ["O", 0.831, 0.3391, 0.7738], ["Zr", 0.667, 0.1883, 0.9387], ["O", 0.0143, 0.0375, 0.9575], ["Zr", 0.2997, 0.1155, 0.8743], ["Zr", 0.7013, 0.7038, 0.8561], ["O", 0.4762, 0.996, 0.6651], ["O", 0.1943, 0.0606, 0.8371], ["O", 0.8365, 0.8377, 0.7161], ["O", 0.3545, 0.6297, 0.7217], ["O", 0.1964, 0.0203, 0.9129], ["Zr", 0.1474, 0.5021, 0.9303], ["O", 0.032, 0.6043, 0.9112], ["O", 0.6836, 0.3331, 0.6637], ["O", 0.3388, 0.1952, 0.9608], ["O", 0.2202, 0.0927, 0.772], ["O", 0.3371, 0.9461, 0.8765], ["Zr", 0.847, 0.3207, 0.6871], ["O", 0.6415, 0.8346, 0.9601], ["O", 0.6034, 0.8608, 0.7187], ["O", 0.4972, 0.0326, 0.9602], ["Sr", 0.3986, 0.0545, 0.8099], ["Zr", 0.8708, 0.5348, 0.9408], ["Zr", 0.6275, 0.1834, 0.872], ["O", 0.4457, 0.5112, 0.8535], ["Zr", 0.3313, 0.9939, 0.6895], ["O", 0.1626, 0.8406, 0.6666], ["Zr", 0.7557, 0.7227, 0.755], ["Zr", 0.1494, 0.8905, 0.7547], ["O", 0.8102, 0.1589, 0.9592], ["Zr", 0.4594, 0.8132, 0.7537], ["Sr", 0.7154, 0.9868, 0.8111]]}, "definitions": "The barrier for holes is the channel's valence edge less the insulator's, and that for electrons is the insulator's conduction edge less the channel's. By our own rule, the glass's valence edge passes over one filled level for every 20 anions, which in oxides usually puts it 0.2 to 0.7 eV under the highest, and with nitrogen can put it further. Its conduction edge passes over up to as many empty levels that are spread over fewer than ten atoms.", "run_times": ["r²SCAN and HSE06 on the channel's crystal (4 atoms): 11 s on 16 vCPUs (Intel Xeon).", "melt, quench and vibrations of the glass with PET-MAD, 6 runs (98 atoms): 1,783 to 4,442 s each on 4 vCPUs (AMD EPYC).", "r²SCAN relaxation of the glass in the DFT code, 6 runs (98 atoms): 86 to 854 s each on 16 vCPUs (AMD EPYC).", "levels of the glass in the DFT code, once with HSE06 and twice with dielectric-dependent PBE0, 6 runs (98 atoms): 192 to 297 s each on 16 vCPUs (AMD EPYC, Intel Xeon).", "melt and quench of the insulator on the channel with PET-MAD, 10 runs (275 atoms): 1,484 to 3,300 s each on 16 vCPUs (AMD EPYC).", "r²SCAN relaxation of the stack in the DFT code, 10 runs (365 atoms): 308 to 702 s each on 16 vCPUs (AMD EPYC, Intel Xeon)."]}